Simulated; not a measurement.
{"material": "amorphous Er₀.₇Al₀.₃O₀.₉₁N₀.₃₉ on monolayer WSe₂", "family": "amorphous insulators on monolayer channels", "design": {"channel": "WSe2", "host": "Er", "guest": "Al", "share": 0.3, "nitrogen": 0.3}, "what": "one periodic stack of amorphous Er₀.₇Al₀.₃O₀.₉₁N₀.₃₉ and monolayer WSe₂, with two interfaces", "formula": "Al17Er40W12H8N23O55Se24", "method": "A stack is periodic, with one perfect trigonal prismatic sheet of 12 formula units between the two faces of a film of the insulator. The film was melted and quenched alone by the learned potential PET-MAD, with every mass set to 25 u, and four hydrogens on each face, which extra anions balance (two H₂O in an oxide). Restraints kept it within 21 Å, the anions apart, and each hydrogen on an anion near its face. That potential, with D3's dispersion, laid the sheet on the film and set the stack's height. Then r²SCAN+rVV10 relaxed its atoms for up to about eight steps at Γ, and r²SCAN at one other k-point lined up the sheet and the film's middle by the potentials at their atoms. The insulator's edges are medians over 6 cells of the glass alone, which PET-MAD quenched and r²SCAN relaxed. They are from PBE0 with 1/ε∞ of exact exchange, in one snapshot of PET-MAD's zero-point and 300 K vibrations. The sheet is cut from the 2H crystal, as r²SCAN+rVV10 relaxes that. Its edges are the free sheet's in HSE06, each moved as spin–orbit coupling moves r²SCAN's. The code is our DFT code, but for the crystal, the spin–orbit shifts and the glass's ε∞, which are VASP's.", "check_against_measurements": {"summary": "This method failed its check, against 20 barriers for holes by photoemission on MoS₂ and WS₂ of one or more layers. A change of insulator was 1.31 eV off (root mean square), where 0.5 was allowed and predicting no change gives 1.28. The values were 1.0 eV off, and the worst, one each of TiO₂ and ZnO, 2.5 eV. Three changes of channel on silica were 0.95 eV off, against 0.57. Six conduction edges by internal photoemission were from 0.4 eV too low to 1.4 eV too high. These figures are from before hydrogen was tethered to the anions in the melt. The channel's gap, which the barrier for electrons subtracts, is unchecked, as are the density, the permittivity and the bonds.", "properties": {}}, "known_limit": "Where our DFT code holds a lanthanide's 4f shell in the core, it uses pslibrary's PAW files with an added f projector. That projector was set by agreement with VASP, so a repeat in VASP isn't wholly independent.", "caveats": ["The barriers rest on the dipoles of the film's faces, which the potential and the assumed amount of hydrogen set, and the standard errors leave that out. The potential feels no long-range field, and nothing keeps a film unpolarised. So a stack's barriers are for the film's middle, between faces whose own can differ by 2 eV. An insulator that is grown on a sheet may meet it quite differently, and its screening of the sheet's gap isn't included.", "A stack has a gap if r²SCAN gives it over 0.3 eV at its one k-point. The others are averaged in, and the mean is unsound if they are the majority.", "The learned potential treated Er as Y. DFT has Er with its 4f shell in the core, so the edges leave out any 4f levels.", "By our own rule, a cell is partly crystallised if its cations' strongest Bragg peak is over half a perfect crystal's. Glassy ones have 0.15 to 0.4 of it, and some lie between.", "The hybrid's gaps of these glasses can miss those of real films by about 2 eV either way. Silica's is 9.9 eV against a measured 8.9 (Afanas'ev and Stesmans, 2000).", "The quick quench leaves defects in some films, such as molecules of water, or silicon with under four anions."], "this_stack": {"electron_barrier_ev": 3.027, "hole_barrier_ev": -0.743, "r2scan_gap_at_one_k_point_ev": 0.11}, "mean_of_all_stacks": {"electron_barrier_ev": 2.279, "hole_barrier_ev": 0.004, "percent_with_a_gap": 87.5}, "partly_crystallised": false, "strongest_bragg_peak_of_the_cations": 0.158, "closest_pair_across_without_hydrogen": {"atoms": "Se–Er", "angstrom": 3.03}, "hydrogens_on_no_anion": 0, "oxygens_with_two_or_more_hydrogens": 0, "quench_ps": 14.7, "structure_from_learned_potential": {"lattice_angstrom": [[11.424, 0.0, 0.0], [-5.712, 9.894, 0.0], [0.0, 0.0, 25.603]], "sites_fractional": [["W", 0.1514, 0.6565, 0.0518], ["Se", 0.8168, 0.325, 0.9849], ["Se", 0.815, 0.3234, 0.1129], ["W", 0.3174, 0.9901, 0.051], ["Se", 0.9868, 0.6588, 0.9875], ["Se", 0.9837, 0.6545, 0.1175], ["W", 0.1479, 0.1556, 0.0506], ["Se", 0.8178, 0.822, 0.9887], ["Se", 0.816, 0.8244, 0.1176], ["W", 0.3152, 0.4899, 0.0511], ["Se", 0.9824, 0.155, 0.9849], ["Se", 0.9828, 0.1575, 0.1154], ["W", 0.4826, 0.8231, 0.0515], ["Se", 0.151, 0.4915, 0.9854], ["Se", 0.1484, 0.4882, 0.1166], ["W", 0.4835, 0.3228, 0.0498], ["Se", 0.147, 0.9867, 0.9882], ["Se", 0.1516, 0.9915, 0.1166], ["W", 0.6493, 0.6568, 0.0529], ["Se", 0.3153, 0.3228, 0.9855], ["Se", 0.3159, 0.3221, 0.1142], ["W", 0.8164, 0.9906, 0.051], ["Se", 0.483, 0.656, 0.9877], ["Se", 0.4815, 0.6557, 0.1171], ["W", 0.6478, 0.156, 0.049], ["Se", 0.3166, 0.8227, 0.9862], ["Se", 0.3175, 0.8246, 0.1167], ["W", 0.8181, 0.4924, 0.0506], ["Se", 0.4808, 0.1555, 0.9843], ["Se", 0.4843, 0.1579, 0.1153], ["W", 0.9835, 0.8218, 0.0533], ["Se", 0.6517, 0.4933, 0.9865], ["Se", 0.6497, 0.4882, 0.1159], ["W", 0.9843, 0.3237, 0.0496], ["Se", 0.6485, 0.9874, 0.9854], ["Se", 0.6498, 0.9922, 0.1155], ["Er", 0.9063, 0.6556, 0.6292], ["N", 0.1405, 0.5046, 0.335], ["O", 0.7486, 0.6304, 0.5618], ["Er", 0.4432, 0.8312, 0.457], ["O", 0.2155, 0.239, 0.5258], ["O", 0.1193, 0.229, 0.8294], ["Al", 0.7013, 0.8285, 0.3097], ["Al", 0.2606, 0.8581, 0.3401], ["O", 0.3674, 0.9824, 0.468], ["N", 0.6369, 0.9477, 0.5117], ["O", 0.925, 0.5797, 0.7194], ["O", 0.7433, 0.9965, 0.7078], ["O", 0.1177, 0.9699, 0.4875], ["O", 0.936, 0.6095, 0.3468], ["O", 0.5289, 0.6619, 0.4738], ["Er", 0.4602, 0.2143, 0.7284], ["Er", 0.2139, 0.2982, 0.7403], ["O", 0.4668, 0.0903, 0.5691], ["Al", 0.2316, 0.7387, 0.6313], ["N", 0.5181, 0.0574, 0.6721], ["Al", 0.0844, 0.2729, 0.5113], ["Er", 0.0107, 0.0276, 0.2984], ["O", 0.2339, 0.4297, 0.6711], ["O", 0.1836, 0.0292, 0.2551], ["O", 0.7156, 0.5755, 0.4259], ["O", 0.5701, 0.3865, 0.8628], ["Er", 0.6391, 0.5476, 0.2627], ["N", 0.4181, 0.5113, 0.3894], ["O", 0.9521, 0.8803, 0.7709], ["Er", 0.3708, 0.4325, 0.4861], ["N", 0.4429, 0.481, 0.581], ["Er", 0.0266, 0.5759, 0.2809], ["O", 0.701, 0.4548, 0.6326], ["Er", 0.5247, 0.1856, 0.483], ["Er", 0.7456, 0.433, 0.3677], ["O", 0.6238, 0.8057, 0.6131], ["O", 0.7934, 0.4756, 0.2466], ["Er", 0.2233, 0.0551, 0.4107], ["O", 0.8413, 0.8006, 0.2967], ["Al", 0.726, 0.3011, 0.2525], ["N", 0.7693, 0.2633, 0.5138], ["O", 0.9079, 0.9126, 0.5646], ["Er", 0.2017, 0.8626, 0.5269], ["N", 0.2064, 0.0137, 0.8661], ["O", 0.556, 0.8385, 0.7848], ["Er", 0.1375, 0.551, 0.5381], ["O", 0.6047, 0.3724, 0.5344], ["Al", 0.3696, 0.0489, 0.6294], ["Er", 0.8569, 0.979, 0.633], ["O", 0.8999, 0.2203, 0.4069], ["Al", 0.6058, 0.4537, 0.7959], ["Er", 0.1147, 0.3152, 0.3766], ["N", 0.6827, 0.359, 0.7691], ["O", 0.4545, 0.382, 0.2271], ["Er", 0.7362, 0.8077, 0.7363], ["Er", 0.2551, 0.2834, 0.6097], ["N", 0.203, 0.8839, 0.6253], ["O", 0.8828, 0.8142, 0.6719], ["Er", 0.3348, 0.2452, 0.8462], ["Er", 0.9965, 0.3295, 0.8247], ["Er", 0.004, 0.3195, 0.6519], ["O", 0.5587, 0.6896, 0.2802], ["Al", 0.2654, 0.9764, 0.8032], ["Er", 0.5931, 0.0857, 0.3443], ["N", 0.7523, 0.0074, 0.3116], ["O", 0.2111, 0.7062, 0.4759], ["O", 0.8377, 0.8481, 0.4643], ["N", 0.4576, 0.0717, 0.8015], ["O", 0.9014, 0.4695, 0.4376], ["Er", 0.6844, 0.7729, 0.5334], ["O", 0.9334, 0.1132, 0.5017], ["Al", 0.8597, 0.1811, 0.2926], ["O", 0.5934, 0.9619, 0.4035], ["O", 0.7854, 0.1634, 0.8467], ["N", 0.3319, 0.1724, 0.6575], ["Al", 0.5912, 0.6314, 0.4147], ["O", 0.9966, 0.6418, 0.5456], ["Er", 0.7982, 0.9953, 0.4147], ["Er", 0.6747, 0.2653, 0.5961], ["Er", 0.4296, 0.6208, 0.6417], ["O", 0.1322, 0.8346, 0.386], ["O", 0.0734, 0.3422, 0.5725], ["Er", 0.4442, 0.6041, 0.7912], ["N", 0.0546, 0.1483, 0.6713], ["Er", 0.1161, 0.9878, 0.6949], ["O", 0.2708, 0.2308, 0.347], ["N", 0.4281, 0.3885, 0.776], ["N", 0.0067, 0.5265, 0.8549], ["Er", 0.6387, 0.2333, 0.8401], ["Al", 0.8239, 0.2906, 0.4452], ["Er", 0.0129, 0.0032, 0.8384], ["O", 0.54, 0.6493, 0.7142], ["Er", 0.3673, 0.6243, 0.3294], ["O", 0.6874, 0.7766, 0.3769], ["Al", 0.9711, 0.9704, 0.5032], ["N", 0.8274, 0.2244, 0.2226], ["O", 0.2247, 0.4967, 0.7841], ["N", 0.1623, 0.4165, 0.4664], ["O", 0.5303, 0.6932, 0.8702], ["O", 0.1922, 0.7755, 0.281], ["N", 0.0109, 0.0131, 0.3827], ["Al", 0.7815, 0.1118, 0.5331], ["Al", 0.6008, 0.4818, 0.5846], ["O", 0.8007, 0.8936, 0.8645], ["N", 0.7673, 0.1148, 0.6061], ["O", 0.7024, 0.6324, 0.7994], ["N", 0.3264, 0.7268, 0.5753], ["Er", 0.9646, 0.7017, 0.7907], ["O", 0.7879, 0.287, 0.6752], ["Er", 0.5295, 0.9218, 0.5868], ["O", 0.562, 0.169, 0.2588], ["Er", 0.1439, 0.5959, 0.7313], ["Er", 0.4366, 0.9046, 0.7416], ["Er", 0.9069, 0.7836, 0.3842], ["O", 0.0792, 0.5746, 0.6409], ["Er", 0.7017, 0.6732, 0.8835], ["N", 0.2372, 0.1065, 0.7669], ["Al", 0.4265, 0.3603, 0.3741], ["Al", 0.6995, 0.1033, 0.6748], ["O", 0.4138, 0.2769, 0.4371], ["O", 0.6617, 0.2415, 0.4126], ["O", 0.9245, 0.7381, 0.8736], ["O", 0.3356, 0.7708, 0.3723], ["Er", 0.6366, 0.9229, 0.8585], ["N", 0.5604, 0.3942, 0.3257], ["O", 0.329, 0.7321, 0.6865], ["O", 0.9682, 0.3746, 0.745], ["N", 0.1943, 0.8047, 0.7712], ["Er", 0.1059, 0.6113, 0.4045], ["O", 0.7929, 0.288, 0.3155], ["Er", 0.3928, 0.1966, 0.2801], ["O", 0.0268, 0.224, 0.2972], ["O", 0.3723, 0.035, 0.3425], ["Er", 0.8061, 0.5302, 0.5006], ["Al", 0.8258, 0.4017, 0.7275], ["H", 0.4126, 0.379, 0.194], ["H", 0.7691, 0.142, 0.1999], ["H", 0.913, 0.2808, 0.2018], ["H", 0.1796, 0.9423, 0.2514], ["H", 0.2079, 0.9652, 0.899], ["H", 0.9613, 0.5098, 0.8908], ["H", 0.967, 0.6978, 0.8936], ["H", 0.106, 0.5941, 0.8627]]}, "structure_after_r2scan": {"lattice_angstrom": [[11.424, 0.0, 0.0], [-5.712, 9.894, 0.0], [0.0, 0.0, 25.603]], "sites_fractional": [["W", 0.096, 0.6607, 0.0472], ["Se", 0.7618, 0.3278, 0.9803], ["Se", 0.76, 0.3264, 0.1112], ["W", 0.2609, 0.9938, 0.0463], ["Se", 0.9291, 0.6603, 0.9827], ["Se", 0.9281, 0.6591, 0.1126], ["W", 0.0948, 0.1591, 0.0462], ["Se", 0.7624, 0.8269, 0.9833], ["Se", 0.761, 0.8282, 0.1119], ["W", 0.2626, 0.4946, 0.0468], ["Se", 0.9295, 0.1613, 0.9805], ["Se", 0.9296, 0.1605, 0.1109], ["W", 0.4279, 0.8259, 0.0464], ["Se", 0.0957, 0.4942, 0.9817], ["Se", 0.0943, 0.4926, 0.112], ["W", 0.4303, 0.3281, 0.0459], ["Se", 0.0927, 0.9923, 0.9816], ["Se", 0.0962, 0.9946, 0.1127], ["W", 0.5923, 0.6596, 0.0471], ["Se", 0.2621, 0.3272, 0.9809], ["Se", 0.2628, 0.3265, 0.1111], ["W", 0.7624, 0.996, 0.0462], ["Se", 0.4271, 0.6595, 0.9811], ["Se", 0.4273, 0.6605, 0.1126], ["W", 0.5948, 0.1608, 0.0455], ["Se", 0.2612, 0.8263, 0.9813], ["Se", 0.2626, 0.8284, 0.112], ["W", 0.761, 0.4932, 0.0465], ["Se", 0.4274, 0.1602, 0.9805], ["Se", 0.429, 0.1609, 0.1113], ["W", 0.9301, 0.8276, 0.0479], ["Se", 0.5965, 0.4965, 0.9808], ["Se", 0.5954, 0.494, 0.1118], ["W", 0.9274, 0.3265, 0.0461], ["Se", 0.5945, 0.9926, 0.9803], ["Se", 0.595, 0.9948, 0.1111], ["Er", 0.9179, 0.6542, 0.6281], ["N", 0.153, 0.4984, 0.3401], ["O", 0.7632, 0.6274, 0.5628], ["Er", 0.4548, 0.8323, 0.4603], ["O", 0.2296, 0.2408, 0.5286], ["O", 0.1356, 0.232, 0.8248], ["Al", 0.7104, 0.8193, 0.3142], ["Al", 0.2714, 0.8522, 0.3464], ["O", 0.3824, 0.9781, 0.4721], ["N", 0.6517, 0.943, 0.5126], ["O", 0.9412, 0.5817, 0.7184], ["O", 0.7665, 0.997, 0.7082], ["O", 0.133, 0.9686, 0.49], ["O", 0.9514, 0.6033, 0.3531], ["O", 0.5462, 0.6539, 0.4795], ["Er", 0.4726, 0.2126, 0.7282], ["Er", 0.232, 0.3004, 0.7382], ["O", 0.4871, 0.0905, 0.5708], ["Al", 0.2467, 0.7356, 0.6319], ["N", 0.5335, 0.0559, 0.6735], ["Al", 0.0987, 0.2742, 0.5135], ["Er", 0.0123, 0.0193, 0.3026], ["O", 0.2494, 0.4277, 0.6715], ["O", 0.1905, 0.0251, 0.2624], ["O", 0.7346, 0.5728, 0.4292], ["O", 0.5725, 0.3689, 0.8603], ["Er", 0.6406, 0.5313, 0.271], ["N", 0.4344, 0.5071, 0.395], ["O", 0.9777, 0.8813, 0.7636], ["Er", 0.3822, 0.4312, 0.4881], ["N", 0.4578, 0.4771, 0.5841], ["Er", 0.039, 0.5703, 0.2886], ["O", 0.7225, 0.4535, 0.6332], ["Er", 0.5357, 0.1833, 0.4862], ["Er", 0.7604, 0.4301, 0.3732], ["O", 0.6367, 0.8027, 0.6141], ["O", 0.8007, 0.4727, 0.2527], ["Er", 0.2315, 0.0504, 0.4139], ["O", 0.8534, 0.7947, 0.303], ["Al", 0.7319, 0.2976, 0.2583], ["N", 0.783, 0.2595, 0.5167], ["O", 0.9209, 0.9096, 0.566], ["Er", 0.2141, 0.8578, 0.528], ["N", 0.2314, 0.0237, 0.8669], ["O", 0.5636, 0.8322, 0.7757], ["Er", 0.1523, 0.5517, 0.5407], ["O", 0.6214, 0.3686, 0.5367], ["Al", 0.3877, 0.049, 0.63], ["Er", 0.8752, 0.9806, 0.6335], ["O", 0.9075, 0.2116, 0.4093], ["Al", 0.6187, 0.4525, 0.7956], ["Er", 0.1194, 0.3052, 0.3792], ["N", 0.6945, 0.3578, 0.7669], ["O", 0.464, 0.3683, 0.2313], ["Er", 0.7552, 0.8067, 0.7337], ["Er", 0.271, 0.2852, 0.6107], ["N", 0.2211, 0.8838, 0.6278], ["O", 0.8937, 0.8115, 0.6701], ["Er", 0.3467, 0.2496, 0.8426], ["Er", 0.0132, 0.3325, 0.8196], ["Er", 0.0214, 0.3213, 0.6524], ["O", 0.5662, 0.676, 0.2867], ["Al", 0.2917, 0.9774, 0.8053], ["Er", 0.6049, 0.086, 0.3498], ["N", 0.7646, 0.9996, 0.314], ["O", 0.2227, 0.7038, 0.4792], ["O", 0.8519, 0.8465, 0.4666], ["N", 0.4834, 0.0563, 0.8036], ["O", 0.9138, 0.4635, 0.441], ["Er", 0.7024, 0.7722, 0.5357], ["O", 0.9491, 0.1126, 0.5041], ["Al", 0.8672, 0.1745, 0.2954], ["O", 0.6027, 0.9559, 0.4053], ["O", 0.8059, 0.1768, 0.8428], ["N", 0.3506, 0.175, 0.6578], ["Al", 0.608, 0.6272, 0.4199], ["O", 0.0107, 0.6402, 0.5478], ["Er", 0.806, 0.9876, 0.4178], ["Er", 0.6915, 0.2618, 0.5967], ["Er", 0.4472, 0.6201, 0.6422], ["O", 0.1434, 0.8322, 0.3918], ["O", 0.0891, 0.3445, 0.5745], ["Er", 0.4591, 0.6061, 0.7872], ["N", 0.0743, 0.1474, 0.6715], ["Er", 0.1338, 0.9872, 0.6938], ["O", 0.2819, 0.2267, 0.3525], ["N", 0.4427, 0.3919, 0.7746], ["N", 0.0101, 0.5322, 0.8424], ["Er", 0.6533, 0.235, 0.8365], ["Al", 0.8357, 0.285, 0.4483], ["Er", 0.0405, 0.0071, 0.8288], ["O", 0.5596, 0.6442, 0.7129], ["Er", 0.3792, 0.6176, 0.3381], ["O", 0.6995, 0.7729, 0.3818], ["Al", 0.986, 0.9698, 0.5051], ["N", 0.8297, 0.2209, 0.2249], ["O", 0.2408, 0.4966, 0.7823], ["N", 0.1744, 0.4169, 0.4681], ["O", 0.5566, 0.7191, 0.8665], ["O", 0.1987, 0.7688, 0.2877], ["N", 0.0214, 0.0095, 0.3856], ["Al", 0.7955, 0.1074, 0.5345], ["Al", 0.6167, 0.4784, 0.5863], ["O", 0.8198, 0.9134, 0.8438], ["N", 0.7809, 0.1081, 0.6072], ["O", 0.7216, 0.6321, 0.799], ["N", 0.3427, 0.7275, 0.5758], ["Er", 0.9874, 0.7058, 0.7871], ["O", 0.805, 0.2842, 0.6745], ["Er", 0.5463, 0.9194, 0.5868], ["O", 0.5684, 0.1644, 0.2638], ["Er", 0.1562, 0.5932, 0.7309], ["Er", 0.442, 0.8989, 0.7373], ["Er", 0.921, 0.7813, 0.3883], ["O", 0.0951, 0.5703, 0.6416], ["Er", 0.736, 0.7156, 0.8738], ["N", 0.2612, 0.1063, 0.768], ["Al", 0.4376, 0.3536, 0.3801], ["Al", 0.7158, 0.1002, 0.6756], ["O", 0.423, 0.2694, 0.4426], ["O", 0.6727, 0.2381, 0.4164], ["O", 0.9599, 0.7833, 0.8677], ["O", 0.344, 0.7624, 0.3787], ["Er", 0.65, 0.9401, 0.8424], ["N", 0.5707, 0.3821, 0.3321], ["O", 0.3401, 0.722, 0.6873], ["O", 0.9843, 0.376, 0.7423], ["N", 0.2109, 0.8056, 0.771], ["Er", 0.1184, 0.6029, 0.4096], ["O", 0.8023, 0.2824, 0.3197], ["Er", 0.3993, 0.1863, 0.2875], ["O", 0.0345, 0.2175, 0.3004], ["O", 0.3848, 0.03, 0.3478], ["Er", 0.8197, 0.5238, 0.5035], ["Al", 0.8392, 0.4029, 0.7248], ["H", 0.4082, 0.3742, 0.2046], ["H", 0.7689, 0.1361, 0.2041], ["H", 0.9143, 0.2755, 0.2032], ["H", 0.1846, 0.9371, 0.2594], ["H", 0.2389, 0.982, 0.9009], ["H", 0.9372, 0.5096, 0.87], ["H", 0.0241, 0.7891, 0.8934], ["H", 0.0981, 0.5997, 0.8605]]}, "definitions": "The barrier for holes is the channel's valence edge less the insulator's, and that for electrons is the insulator's conduction edge less the channel's. By our own rule, the glass's valence edge passes over one filled level for every 20 anions, which in oxides usually puts it 0.2 to 0.7 eV under the highest, and with nitrogen can put it further. Its conduction edge passes over up to as many empty levels that are spread over fewer than ten atoms.", "run_times": ["r²SCAN and HSE06 on the channel in our DFT code, 2 runs (3 to 12 atoms): 24 to 45 s each on 16 vCPUs (AMD EPYC, Intel Xeon).", "melt, quench and vibrations of the glass with PET-MAD, 6 runs (106 atoms): 1,478 to 2,058 s each on 4 vCPUs (AMD EPYC).", "r²SCAN relaxation of the glass in our DFT code, 6 runs (106 atoms): 102 to 420 s each on 16 vCPUs (AMD EPYC).", "levels of the glass in our DFT code, once with HSE06 and twice with dielectric-dependent PBE0, 6 runs (106 atoms): 199 to 638 s each on 16 vCPUs (AMD EPYC, Intel Xeon).", "melt and quench of the film with PET-MAD, 16 runs (143 atoms): 1,095 to 1,635 s each on 4 vCPUs (AMD EPYC, Intel Xeon).", "relaxation of the sheet on the film with PET-MAD and D3, 16 runs (179 atoms): 256 to 771 s each on 4 vCPUs (AMD EPYC, Intel Xeon).", "r²SCAN+rVV10 relaxation of the stack in our DFT code, 16 runs (179 atoms): 114 to 290 s each on 16 vCPUs (AMD EPYC, Intel Xeon)."]}